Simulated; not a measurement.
{"formula": "Lu(OH)2Cl", "space_group": "Pnma", "property": "effective masses", "method": {"name": "r²SCAN+rVV10 without spin–orbit coupling or phonons, as the bare bands' conductivity masses, averaged over each edge's carriers at 300 K", "program": "The DFT code and BoltzTraP2 26.3.1", "known_error": "In our tests against HSE06 with spin–orbit coupling, r²SCAN's mean masses were 8% off for the electrons of 12 semiconductors and 13% off for the holes of nine, which were mostly too light."}, "notes": ["The layers lie in the bc plane.", "A carrier's mass is the harmonic mean over directions.", "The distance to the next band is the least at one k-point, among the states within 0.1 eV of the edge.", "r²SCAN puts lutetium's filled 4f level too high, so it may form the valence top here or mix into it, where a real crystal's doesn't.", "The remaining notes are on the crystal's structure and ground state.", "The gap in r²SCAN+rVV10 is typically 20 to 30% too narrow, by our tests."], "structure": {"cell": {"a": 12.556, "b": 3.493, "c": 6.138}, "sites": [["Lu", "4c", 0.0537, 0.25, 0.2498], ["O", "4c", 0.0468, 0.25, 0.6306], ["O", "4c", 0.4197, 0.25, 0.5002], ["H", "4c", 0.1181, 0.25, 0.6919], ["H", "4c", 0.3465, 0.25, 0.4508], ["Cl", "4c", 0.2875, 0.25, 0.8877]], "relaxed_in": "r²SCAN+rVV10", "starting_structure": "a measured one from the Crystallography Open Database"}, "values": {"electron_mass_mₑ": 1.0, "electron_masses_by_direction_mₑ": {"along b": 0.74, "along a": 1.1, "along c": 1.5}, "electron_mass_within_layers_mₑ": 0.98, "electron_density_of_states_mass_mₑ": 1.0, "effective_density_of_conduction_states_at_300_K_per_cm3": 2.5e+19, "conduction_bottom_at": "Γ", "distance_to_the_next_conduction_band_eV": 0.25, "hole_mass_mₑ": 1.7, "hole_masses_by_direction_mₑ": {"along c": 0.8, "along a": 3.8, "along b": 4.7}, "hole_mass_within_layers_mₑ": 1.4, "hole_density_of_states_mass_mₑ": 2.4, "effective_density_of_valence_states_at_300_K_per_cm3": 9.2e+19, "valence_top_at": "Γ", "distance_to_the_next_valence_band_eV": 0.0}, "ground_state": {"method": "r²SCAN+rVV10", "program": "dft", "energy_above_hull_meV_per_atom": 0, "magnetic_order": "none"}, "run_times": {"this_property": ["r²SCAN+rVV10 single point with band energies, 6 runs (24 atoms, 36 k-points): from 9 s (bands at 50 k-points) to 28 s (bands at 320 k-points) on 16 vCPUs (AMD EPYC), summing to 1.7 min.", "BoltzTraP2, band interpolation and Boltzmann transport (24 atoms, 6 bands, 407 irreducible k-points): 21 s on 4 vCPUs (AMD EPYC).", "Together these used 28 vCPU-minutes."]}}